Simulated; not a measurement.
{"formula": "Na3RuH7", "space_group": "P4_2/mnm", "property": "large polarons", "method": {"name": "r²SCAN, by Fröhlich's model and Feynman's solution of it, from the band masses, the Born charges and the vibrations at Γ", "program": "dft", "known_error": "In our tests on six simple semiconductors and halides, the electrons' coupling lay within 20% of the value that follows from measurements in five (listed by Devreese, arXiv:cond-mat/0004497) and was half of it in CuCl (whose measured phonon we took from memory), and holes, edges of d or f bands and compounds of Pb, Bi or Po weren't tested."}, "notes": ["Masses are in electron masses, at the polar phonons' energy from each band edge, and α is the Fröhlich coupling. The model leaves out short-range forces, which can trap a carrier whatever its α.", "Here k is in the reciprocal vectors of the cell that is given.", "The remaining notes are on the crystal's structure and ground state.", "The gap in r²SCAN is typically 20 to 30% too narrow, by our tests."], "caution": "Some of these results are doubtful; see the notes after them.", "values": {"electron_frohlich_coupling": 3.52, "electron_polaron_binding_meV": 153, "electron_polaron_mass_m_e": 1.7, "hole_frohlich_coupling": null, "hole_polaron_binding_meV": null, "hole_polaron_mass_m_e": null, "mean_longitudinal_polar_phonon_meV": 42}, "structure": {"cell": {"a": 9.477, "c": 5.244}, "sites": [["Na", "4f", 0.1158, 0.1158, 0], ["Na", "8i", 0.2003, 0.4663, 0], ["Ru", "4g", 0.2018, 0.7982, 0], ["H", "4g", 0.3248, 0.6752, 0], ["H", "8i", 0.0688, 0.6747, 0], ["H", "8j", 0.2577, 0.2577, 0.207], ["H", "8j", 0.3955, 0.3955, 0.3027]], "relaxed_in": "r²SCAN", "starting_structure": "a measured one, of the deuterated compound, from the Crystallography Open Database"}, "ground_state": {"method": "r²SCAN", "program": "dft", "energy_above_hull_meV_per_atom": 0, "magnetic_order": "none"}, "notes_on_the_results": {"notes": ["ε∞ is 3.20 and ε₀ is 9.08, and 1/ε∞ − 1/ε₀, as a mean over directions, is 0.202. The longitudinal polar modes that screen most lie between 19 and 179 meV. One mean stands for them only roughly.", "Electrons, at a point near k = (0, 0, 0.29): the conductivity mass is 0.74, and α uses ⟨√m⟩² = 0.78. Summed over the polar modes, α is 3.52, and with a mean phonon of 41 meV the length √(ħ/2mω) is 10.9 Å. The polaron is bound by 153 meV, and its mass is 1.7. At 0.35 Å⁻¹ from this edge the band is still within 0.05 eV of it, where even the heaviest fitted mass would put it 0.29 eV away. So the band is flatter along that way than the model takes it to be, or has another valley there, and these carriers' values are rough.", "Holes, at A: the conductivity mass is 15, and α uses ⟨√m⟩² = 17, over 2 bands. Summed over the polar modes, α is 16.33, and with a mean phonon of 41 meV the length √(ħ/2mω) is 2.3 Å. The polaron is bound by 1280 meV, and its mass is 24000. The bands' mixing, which is left out, would make the polaron heavier. By direction and band, the masses run from about 10 to 32 or more, so one mass stands for them only roughly. The polaron's binding and mass are unsure, since so strongly coupled a carrier may well trap itself and hop, which a large polaron's model doesn't describe. None of these numbers for the holes counts as a value, since in r²SCAN another valley at a point near k = (0, 0, 0.11), or a flat stretch of the band, lies within 0.05 eV of their edge, and the model leaves that out.", "The lowest vibration at Γ, at 28 cm⁻¹, is too near zero to tell whether the crystal would distort."]}, "run_times": {"this_property": ["r²SCAN DFPT Γ-point phonons, permittivity and Born charges with their ground state (44 atoms, 45 k-points, further k-points of its own for the field's response): 77 s on 16 vCPUs (AMD EPYC).", "r²SCAN single point with band energies, 2 runs (44 atoms, 24 k-points): 10 s (bands at 49 k-points) and 13 s (bands at 50 k-points) on 16 vCPUs (AMD EPYC).", "r²SCAN single point with band energies, 3 runs (44 atoms, 24 k-points): from 9 s (bands at 1 k-point) to 16 s (bands at 6 k-points) on 4 vCPUs (AMD EPYC), summing to 35 s.", "Together these used 29 vCPU-minutes."]}}